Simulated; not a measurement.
{"molecule": "MoO2H", "what": "How hydridodioxomolybdenum ionises, takes up an electron and breaks into ions, in the gas", "formula": "HMoO2", "about": "Each species is calculated as one molecule in vacuum, in its lowest form found. Molecules are chosen to fill series, and some have never been made.", "series": ["The ions of MO2H, in the gas", "The ions of MoO2X, in the gas", "The ions of MoOₙH, in the gas", "The ions of MoO2Hₙ, in the gas", "Ions by the loss of O from MO2H, in the gas", "Ions by the loss of O from MoO2X, in the gas", "Ions by the loss of O from MoO2Hₙ, in the gas", "Ions by the loss of H from MO2H, in the gas", "Ions by the loss of X from MoO2X, in the gas", "Ions by the loss of H from MoOₙH, in the gas"], "method": {"program": "PySCF 2.15.1, with density fitting. Our own code converges most of its orbitals, by direct minimisation, moves the atoms, and does some of its sums in a faster order.", "structures": "Relaxed in ωB97X-D3(BJ) and def2-TZVP (def2-SVP on C and H past 12 atoms), with core potentials beyond Kr, and with diffuse s and p functions for an anion. Differences of its forces gave the harmonic vibrations. Hirshfeld's charges and spins rest on spherical, spin-restricted Hartree–Fock atoms in their ground configurations, with fractional fillings.", "search": "A neutral's shapes, conformers and spins were searched with the learned potential OrbMol-v2, and then with DFT. Each ion was relaxed in its likely spins, first in def2-SVP, from the neutral's structure, from forms that the potential proposed and, with up to 8 atoms, from stretched and bent ones. It's the lowest form that any start reached, even if its bonds changed. Other isomers weren't searched for, and may lie lower.", "energies": "Differences of single points on those structures, with all electrons and scalar relativity (X2C), in x2c-TZVPPall with diffuse s, p and d functions (on H, x2c-TZVPall with a diffuse s). Each electronic state is the lowest found in ωB97X-D3(BJ), and the other methods start from it. Open shells are unrestricted, and so is a singlet where that was found to lower it. The main method is ωB97M-V, whose VV10 term is added after convergence, and B2GP-PLYP is a double hybrid. Each species has the spin that is lowest in ωB97M-V, unless all three other functionals put another lower. PBE0, and r²SCAN more so, tend to spread a hole or an extra electron too widely, which makes such ions too stable. An anion counts only if it holds its electron, in ωB97M-V and at its own structure, since the energy of one that doesn't depends on the basis.", "CCSD(T)": "On BHandHLYP's determinant of the same state, in x2c-QZVPPall with diffuse s to f functions (on H, x2c-TZVPPall with diffuse s and p). The empty orbitals are cut to the natural ones with fillings over about 10⁻⁴, and MP2 adds the rest. The valence is correlated, with the outer core of groups 1 to 12 and the filled d shell of groups 13 and 14. It isn't extrapolated to a complete basis.", "shared_terms": "Every method's value includes the same spin–orbit shift, from two-component X2C with Boettger's screening, in a split-valence basis, with 30% exact and 70% non-collinear Slater exchange, whose spin part is scaled where a transition metal's spin would otherwise change. In tests that scaling itself lowered a state by up to 0.14 eV (2% of an ionisation energy), and which states had it isn't recorded. The shift can also miss much of a degenerate level's lowering, which matters most in small radicals of heavy metals. Adiabatic values and thresholds are for 0 K, with the same unscaled zero-point energies. Vertical ones have none. An affinity is positive where the anion lies below the neutral.", "neutrals_whose_search_was_refined_in_PBE0-D3(BJ)_in_dft": ["MoO2H", "MoO2"]}, "checks_against_measurements": ["On 24 measured vertical ionisation energies of transition metals' compounds (d⁰ and d¹⁰ halides and oxides, metallocenes and two carbonyls), ωB97M-V is off by a mean of 0.22 eV (2.3%), which passes the limit of 5% that was set beforehand, as do its trends. It had no case like this one, so this counts as unchecked.", "On 23 measured adiabatic ionisation energies of transition metals' compounds (small oxides, carbonyls, Cp compounds and three monofluorides), ωB97M-V is off by a mean of 0.22 eV (2.9%), which passes the limit of 5% that was set beforehand, as do its trends. It had no case like this one, so this counts as unchecked.", "On 36 measured adiabatic electron affinities of transition metals' compounds (mostly oxides and carbonyls, with only two halides), ωB97M-V is off by a mean of 0.20 eV (9.8%), which passes the limit of 12% that was set beforehand, as do its trends. It had no case like this one, so this counts as unchecked.", "On 14 measured vertical detachment energies (two thirds of them of metal halides' closed-shell anions), ωB97M-V is off by a mean of 0.13 eV (2.7%), but that is too few to judge. It gave no value for 1 more. Its mean signed error is -2.0%, and its largest is 0.22 eV. Its differences between related molecules are 17% off, and 5 of the 5 that are clearly not zero have the right sign. The other methods' mean errors are PBE0-D3(BJ) 11.1% on 14, r²SCAN-D4 15.0% on 14, B2GP-PLYP-D3(BJ) 5.4% on 14, CCSD(T) 1.2% on 14.", "On 16 measured thresholds of dissociative ionisation (of halomethanes, three hydrides and three carbonyls), ωB97M-V is off by a mean of 0.25 eV (2.1%), which passes the limit of 3% that was set beforehand, as do its trends. It had no case like this one, so this counts as unchecked.", "Vertical affinities and the other thresholds have no check of their own."], "check_of_the_search": "120 of these molecules, of up to 25 atoms, were drawn at random and calculated again from other starts, with twice the search. Of 63 main-group ones, 59 kept their ionisation energies and adiabatic affinity within 0.05 eV (about 0.5% of an ionisation energy), and in 1 a value changed by over 0.2 eV or only one search found the ion. Of 57 with a transition metal, 54 kept their ionisation energies and adiabatic affinity within 0.05 eV (about 0.5% of an ionisation energy), and in none a value changed by over 0.2 eV or only one search found the ion.", "check_in_a_second_code": "Psi4 1.11 repeated ωB97M-V's single points for 56 small molecules drawn at random, from its own first guess and with no search for the electronic state. Of 99 adiabatic ionisation energies and affinities, 88 agree within 0.02 eV (about 0.2% of an ionisation energy, or 1% of an affinity), and 9 differ by over 0.1 eV. In 8 of those Psi4's total energies are the higher, as they would be if it stopped in a higher state. The median difference is 0.3 meV. ", "doubts": ["Some of these results are doubtful; see the notes after them."], "ionisation": {"vertical_ionisation_energy": {"eV": {"ωB97M-V": 9.33, "PBE0-D3(BJ)": 9.33, "r²SCAN-D4": 9.22, "B2GP-PLYP-D3(BJ)": 8.88, "CCSD(T)": 9.04}, "agreement": "They agree on its sign, and span 0.45 eV (5% of ωB97M-V's).", "of_which_eV": {"spin–orbit": 0.0}}, "adiabatic_ionisation_energy": {"the_ion_is": "rearranged", "eV": {"ωB97M-V": 7.8, "PBE0-D3(BJ)": 7.92, "r²SCAN-D4": 8.32, "B2GP-PLYP-D3(BJ)": 8.22, "CCSD(T)": 8.17}, "agreement": "They agree on its sign, and span 0.52 eV (7% of ωB97M-V's).", "of_which_eV": {"zero-point": 0.09, "spin–orbit": 0.0}}, "the_ion's_relaxation_from_the_neutral's_structure_in_ωB97M-V_eV": -1.62, "the_orbital_that_is_emptied_in_ωB97M-V": {"percent_on": {"Mo 4d": 60, "O 2p": 22, "Mo 5s": 12, "beyond the free atoms' filled and partly filled shells": 6}, "rms_radius_Å": 1.4, "without_that_electron_it_is_a": "singlet"}, "notes": ["MoO2H⁺ has 1 stretched or broken Mo–H bond (2.69 Å) and 1 new O–H contact at a bonding distance (0.97 Å).", "A spectrum is unlikely to show the adiabatic value, since that form is so unlike the neutral, and a barrier may lie between them.", "In the search's def2-SVP, the lowest form with the neutral's bonds is a singlet 1.3 eV higher, which may not be a minimum."]}, "attachment": {"vertical_electron_affinity": {"eV": {"ωB97M-V": 1.79, "PBE0-D3(BJ)": 1.74, "r²SCAN-D4": 1.63, "B2GP-PLYP-D3(BJ)": 1.49, "CCSD(T)": 1.66}, "agreement": "They agree on its sign, and span 0.30 eV (17% of ωB97M-V's).", "of_which_eV": {"spin–orbit": 0.0}}, "adiabatic_electron_affinity": {"eV": {"ωB97M-V": 2.33, "PBE0-D3(BJ)": 2.25, "r²SCAN-D4": 2.13, "B2GP-PLYP-D3(BJ)": 2.03, "CCSD(T)": 2.21}, "agreement": "They agree on its sign, and span 0.30 eV (13% of ωB97M-V's).", "of_which_eV": {"zero-point": 0.06, "spin–orbit": 0.0}}, "anion's_vertical_detachment_energy": {"eV": {"ωB97M-V": 2.93, "PBE0-D3(BJ)": 2.89, "r²SCAN-D4": 2.76, "B2GP-PLYP-D3(BJ)": 2.93, "CCSD(T)": 2.7}, "agreement": "They agree on its sign, and span 0.23 eV (8% of ωB97M-V's).", "of_which_eV": {"spin–orbit": 0.0}}, "the_ion's_relaxation_from_the_neutral's_structure_in_ωB97M-V_eV": -0.49, "the_extra_electron's_orbital_in_the_relaxed_anion_in_ωB97M-V": {"percent_on": {"Mo 4d": 73, "O 2p": 20, "beyond the free atoms' filled and partly filled shells": 7}, "rms_radius_Å": 1.4, "without_that_electron_it_is_a": "doublet"}}, "breaking": {"a_threshold_is": "The least energy that an electron has to bring, for two parts at rest in their lowest forms. An ion can appear later than that, since no barrier or rate of breaking is calculated, and attachment happens only at the molecule's resonances, which aren't calculated either. A negative threshold means that the step gives out energy. To break a bond into neutrals or an ion pair, an electron usually has to excite the molecule first, which can take several eV more than the energy given. Only the breaks that are listed were calculated, and another, such as one within a ligand or the loss of H2 or HX, may need less.", "breaks": [{"parts": [{"species": "Mo(O)H", "name": "hydridooxomolybdenum", "spins": {"Mo(O)H": "quartet", "Mo(O)H⁺": "triplet", "Mo(O)H⁻": "quintet"}, "in_ωB97M-V_eV": {"adiabatic ionisation energy": 7.86, "adiabatic electron affinity": 1.19}}, {"species": "O", "name": "oxygen atom", "spins": {"O": "triplet", "O⁺": "quartet", "O⁻": "doublet"}, "in_ωB97M-V_eV": {"adiabatic ionisation energy": 13.79, "adiabatic electron affinity": 1.47}}], "thresholds": [{"bond dissociation energy at 0 K": "MoO2H → Mo(O)H + O", "eV": {"ωB97M-V": 6.28, "PBE0-D3(BJ)": 6.24, "r²SCAN-D4": 6.68, "B2GP-PLYP-D3(BJ)": 6.73, "CCSD(T)": 6.57}, "agreement": "They agree on its sign, and span 0.49 eV (8% of ωB97M-V's).", "of_which_eV": {"zero-point": -0.13, "spin–orbit": 0.0}}, {"dissociative ionisation": "e⁻ + MoO2H → Mo(O)H⁺ + O + 2 e⁻", "eV": {"ωB97M-V": 14.14, "PBE0-D3(BJ)": 14.2, "r²SCAN-D4": 14.69, "B2GP-PLYP-D3(BJ)": 14.51, "CCSD(T)": 14.4}, "agreement": "They agree on its sign, and span 0.55 eV (4% of ωB97M-V's).", "of_which_eV": {"zero-point": -0.11, "spin–orbit": 0.0}, "dissociation_energy_of_MoO2H⁺_into_these_in_ωB97M-V_eV": 6.35}, {"dissociative ionisation": "e⁻ + MoO2H → Mo(O)H + O⁺ + 2 e⁻", "eV": {"ωB97M-V": 20.07, "PBE0-D3(BJ)": 20.07, "r²SCAN-D4": 20.36, "B2GP-PLYP-D3(BJ)": 20.38, "CCSD(T)": 20.07}, "agreement": "They agree on its sign, and span 0.31 eV (2% of ωB97M-V's).", "of_which_eV": {"zero-point": -0.13, "spin–orbit": 0.0}, "dissociation_energy_of_MoO2H⁺_into_these_in_ωB97M-V_eV": 12.27}, {"dissociative attachment": "e⁻ + MoO2H → Mo(O)H⁻ + O", "eV": {"ωB97M-V": 5.09, "PBE0-D3(BJ)": 5.03, "r²SCAN-D4": 5.39, "B2GP-PLYP-D3(BJ)": 5.66, "CCSD(T)": 5.38}, "agreement": "They agree on its sign, and span 0.63 eV (12% of ωB97M-V's).", "of_which_eV": {"zero-point": -0.16, "spin–orbit": 0.0}, "dissociation_energy_of_MoO2H⁻_into_these_in_ωB97M-V_eV": 7.42}, {"dissociative attachment": "e⁻ + MoO2H → Mo(O)H + O⁻", "eV": {"ωB97M-V": 4.81, "PBE0-D3(BJ)": 4.88, "r²SCAN-D4": 5.19, "B2GP-PLYP-D3(BJ)": 5.36, "CCSD(T)": 5.18}, "agreement": "They agree on its sign, and span 0.55 eV (11% of ωB97M-V's).", "of_which_eV": {"zero-point": -0.13, "spin–orbit": 0.0}, "dissociation_energy_of_MoO2H⁻_into_these_in_ωB97M-V_eV": 7.14}, {"ion pair": "e⁻ + MoO2H → Mo(O)H⁺ + O⁻ + e⁻", "eV": {"ωB97M-V": 12.68, "PBE0-D3(BJ)": 12.84, "r²SCAN-D4": 13.2, "B2GP-PLYP-D3(BJ)": 13.13, "CCSD(T)": 13.01}, "agreement": "They agree on its sign, and span 0.52 eV (4% of ωB97M-V's).", "of_which_eV": {"zero-point": -0.11, "spin–orbit": 0.0}}]}, {"parts": [{"species": "MoO2", "name": "molybdenum dioxide", "spins": {"MoO2": "triplet", "MoO2⁺": "doublet", "MoO2⁻": "quartet"}, "in_ωB97M-V_eV": {"adiabatic ionisation energy": 8.63, "adiabatic electron affinity": 2.09}}, {"species": "H", "name": "hydrogen atom", "spins": {"H": "doublet", "H⁺": "singlet", "H⁻": "singlet"}, "in_ωB97M-V_eV": {"adiabatic ionisation energy": 13.45, "adiabatic electron affinity": 0.76}}], "thresholds": [{"bond dissociation energy at 0 K": "MoO2H → MoO2 + H", "eV": {"ωB97M-V": 3.03, "PBE0-D3(BJ)": 2.92, "r²SCAN-D4": 3.01, "B2GP-PLYP-D3(BJ)": 3.01, "CCSD(T)": 3.06}, "agreement": "They agree on its sign, and span 0.14 eV (5% of ωB97M-V's).", "of_which_eV": {"zero-point": -0.2, "spin–orbit": 0.0}}, {"dissociative ionisation": "e⁻ + MoO2H → MoO2⁺ + H + 2 e⁻", "eV": {"ωB97M-V": 11.66, "PBE0-D3(BJ)": 11.6, "r²SCAN-D4": 11.66, "B2GP-PLYP-D3(BJ)": 11.62, "CCSD(T)": 11.53}, "agreement": "They agree on its sign, and span 0.13 eV (1% of ωB97M-V's).", "of_which_eV": {"zero-point": -0.18, "spin–orbit": 0.0}, "dissociation_energy_of_MoO2H⁺_into_these_in_ωB97M-V_eV": 3.86}, {"dissociative ionisation": "e⁻ + MoO2H → MoO2 + H⁺ + 2 e⁻", "eV": {"ωB97M-V": 16.48, "PBE0-D3(BJ)": 16.56, "r²SCAN-D4": 16.62, "B2GP-PLYP-D3(BJ)": 16.59, "CCSD(T)": 16.66}, "agreement": "They agree on its sign, and span 0.18 eV (1% of ωB97M-V's).", "of_which_eV": {"zero-point": -0.2, "spin–orbit": 0.0}, "dissociation_energy_of_MoO2H⁺_into_these_in_ωB97M-V_eV": 8.68}, {"dissociative attachment": "e⁻ + MoO2H → MoO2⁻ + H", "eV": {"ωB97M-V": 0.94, "PBE0-D3(BJ)": 0.86, "r²SCAN-D4": 1.04, "B2GP-PLYP-D3(BJ)": 1.14, "CCSD(T)": 1.0}, "agreement": "They agree on its sign, and span 0.28 eV (30% of ωB97M-V's).", "of_which_eV": {"zero-point": -0.21, "spin–orbit": 0.0}, "dissociation_energy_of_MoO2H⁻_into_these_in_ωB97M-V_eV": 3.27}, {"dissociative attachment": "e⁻ + MoO2H → MoO2 + H⁻", "eV": {"ωB97M-V": 2.27, "PBE0-D3(BJ)": 2.34, "r²SCAN-D4": 2.33, "B2GP-PLYP-D3(BJ)": 2.51, "CCSD(T)": 2.34}, "agreement": "They agree on its sign, and span 0.24 eV (11% of ωB97M-V's).", "of_which_eV": {"zero-point": -0.2, "spin–orbit": 0.0}, "dissociation_energy_of_MoO2H⁻_into_these_in_ωB97M-V_eV": 4.6}, {"ion pair": "e⁻ + MoO2H → MoO2⁺ + H⁻ + e⁻", "eV": {"ωB97M-V": 10.9, "PBE0-D3(BJ)": 11.02, "r²SCAN-D4": 10.98, "B2GP-PLYP-D3(BJ)": 11.11, "CCSD(T)": 10.8}, "agreement": "They agree on its sign, and span 0.31 eV (3% of ωB97M-V's).", "of_which_eV": {"zero-point": -0.18, "spin–orbit": 0.0}}]}], "notes": ["In ωB97M-V the lowest dissociative ionisation here is e⁻ + MoO2H → MoO2⁺ + H + 2 e⁻, at 11.66 eV. It's the lowest in the other methods too.", "In ωB97M-V the lowest dissociative attachment here is e⁻ + MoO2H → MoO2⁻ + H, at 0.94 eV. It's the lowest in the other methods too."]}, "structures": [{"species": "MoO2H", "spin": "doublet", "⟨S²⟩_in_ωB97M-V": 0.75, "in_ωB97X-D3(BJ)": {"parts": [{"part": "Mo", "count": 1, "Hirshfeld_charge_e": 0.83, "Hirshfeld_spin": 0.91}, {"part": "O", "count": 2, "distances_Å": {"Mo–O": 1.67}, "Hirshfeld_charge_e": -0.35, "Hirshfeld_spin": 0.04}, {"part": "H", "count": 1, "distances_Å": {"Mo–H": 1.719}, "Hirshfeld_charge_e": -0.13, "Hirshfeld_spin": 0.0}], "angles_degrees": {"H–Mo–O": [108], "O–Mo–O": [112]}, "zero_point_energy_eV": 0.343, "harmonic_wavenumbers_cm⁻¹": "338 466 663 1032 1089 1944", "atoms_Å": "Mo 0.000 0.000 0.000; O 1.223 -0.914 -0.677; O 0.443 1.601 0.169; H -0.331 -0.627 1.566"}}, {"species": "MoO2H⁺", "spin": "triplet", "⟨S²⟩_in_ωB97M-V": 2.01, "spins_relaxed": ["singlet", "triplet"], "starts_relaxed": {"by the learned potential": 24, "by DFT": 16}, "in_ωB97X-D3(BJ)": {"parts": [{"part": "Mo", "count": 1, "Hirshfeld_charge_e": 1.27, "Hirshfeld_spin": 1.95}, {"part": "O", "count": 1, "distances_Å": {"Mo–O": 1.837}, "Hirshfeld_charge_e": -0.3, "Hirshfeld_spin": 0.09}, {"part": "O", "count": 1, "distances_Å": {"Mo–O": 1.622}, "Hirshfeld_charge_e": -0.21, "Hirshfeld_spin": -0.05}, {"part": "H", "count": 1, "distances_Å": {"Mo–H": 2.688}, "Hirshfeld_charge_e": 0.24, "Hirshfeld_spin": 0.0}], "angles_degrees": {"H–Mo–O": [12, 121], "O–Mo–O": [133]}, "zero_point_energy_eV": 0.434, "harmonic_wavenumbers_cm⁻¹": "173 487 544 806 1151 3847", "atoms_Å": "Mo 0.000 0.000 0.000; O 0.699 -1.561 0.669; O 0.027 1.534 0.526; H 1.207 -1.962 1.385"}}, {"species": "MoO2H⁻", "spin": "triplet", "⟨S²⟩_in_ωB97M-V": 2.01, "spins_relaxed": ["singlet", "triplet"], "electronic_energies_of_other_low_spins_over_this_one_eV": {"singlet": {"ωB97M-V": 0.23, "PBE0-D3(BJ)": 0.25, "r²SCAN-D4": 0.15, "B2GP-PLYP-D3(BJ)": 0.22, "note": "This is a mixture of spins (⟨S²⟩ is 0.90 in ωB97M-V), so the pure singlet's gap may differ much. It's probably about twice as large."}}, "starts_relaxed": {"by the learned potential": 40, "by DFT": 16}, "in_ωB97X-D3(BJ)": {"parts": [{"part": "Mo", "count": 1, "Hirshfeld_charge_e": 0.34, "Hirshfeld_spin": 1.9}, {"part": "O", "count": 2, "distances_Å": {"Mo–O": 1.73}, "Hirshfeld_charge_e": -0.55, "Hirshfeld_spin": 0.04}, {"part": "H", "count": 1, "distances_Å": {"Mo–H": 1.784}, "Hirshfeld_charge_e": -0.24, "Hirshfeld_spin": 0.03}], "angles_degrees": {"H–Mo–O": [116], "O–Mo–O": [127]}, "zero_point_energy_eV": 0.286, "harmonic_wavenumbers_cm⁻¹": "140 288 622 916 968 1679", "atoms_Å": "Mo 0.000 0.000 0.000; O 0.774 -1.087 -1.102; O -0.079 1.726 -0.108; H -0.813 -0.744 1.403"}}], "notes_on_the_results": {"doubts": ["ωB97M-V is 0.37 eV from CCSD(T) for the adiabatic ionisation energy (and over 0.35 eV for 1 threshold), so the main value is unsure.", "CCSD(T) is unsure, since its triples move it by 0.83 eV for e⁻ + MoO2H → Mo(O)H + O⁺ + 2 e⁻ (and over 0.6 eV for 4 more thresholds).", "The triplet of Mo(O)H⁻ lies too close to its quintet to be sure of its spin.", "In the reference determinant of B2GP-PLYP-D3(BJ), MoO2⁺ is a mixture of spins (⟨S²⟩ is 0.91, against 0.75 for a pure doublet), which makes B2GP-PLYP-D3(BJ) less sure.", "In the reference determinant of B2GP-PLYP-D3(BJ), MoO2H at the anion's structure is a mixture of spins (⟨S²⟩ is 1.06, against 0.75 for a pure doublet), which makes B2GP-PLYP-D3(BJ) less sure."]}, "run_times": ["ωB97X-D3(BJ) relaxations of a neutral species, with its vibrations, and its single points in four functionals and with spin–orbit coupling, and its ions at that structure, its Hartree–Fock orbitals and its dipole in small fields, in PySCF, 5 runs (1 to 4 atoms): 6 to 487 s each on 4 vCPUs (AMD EPYC).", "CCSD(T) in a quadruple-zeta basis, in PySCF, 12 runs (3 to 4 atoms): 57 to 441 s each on 8 vCPUs (AMD EPYC, Intel Xeon).", "search over the ions' shapes, conformers and spins, with the learned potential OrbMol-v2, 3 runs (3 to 4 atoms): 17 to 30 s each on 4 vCPUs (AMD EPYC).", "ωB97X-D3(BJ) relaxations of a cation, with its vibrations, and its single points in four functionals and with spin–orbit coupling, in PySCF, 5 runs (1 to 4 atoms): 4 to 294 s each on 4 vCPUs (AMD EPYC, Intel Xeon).", "ωB97X-D3(BJ) relaxations of an anion, with its vibrations, and its single points in four functionals and with spin–orbit coupling, in PySCF, 5 runs (1 to 4 atoms): 4 to 465 s each on 4 vCPUs (AMD EPYC, Intel Xeon).", "search over shapes, conformers and spins, with the learned potential OrbMol-v2 (3 atoms): 11 s on 4 vCPUs (AMD EPYC).", "CCSD(T) in a quadruple-zeta basis, in PySCF, 6 runs (1 atoms): 4 to 10 s each on 4 vCPUs (AMD EPYC)."]}